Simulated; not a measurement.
{"formula": "CaAg6Au6", "space_group": "Immm", "property": "relaxed structure and formation energy", "method": {"name": "r²SCAN", "program": "dft", "known_error": "On alloys and other crystals with few anions or none in our tests, it missed measured formation enthalpies by 0.05 eV per atom and volumes by 1.5% on average. Its competing phases and elements may have used any of our builds. Put on one zero, their energies agreed within 0.13 meV per atom in nine of ten, but about one magnetic run in fifty ended in another state."}, "notes": ["A learned potential took the relaxation's first steps, and DFT finished it. No distortion of lower symmetry was looked for, except any that an order of spins or orbitals brings, so the crystal may be unstable against one.", "The values with spin–orbit coupling rest on a further run, with no atom moved. All the others leave it out.", "The hull is built from a list of measured and predicted phases of these elements, in the same method. Most of those were relaxed by a learned potential and then loosely by DFT, which in a few left the potential's cell as it was.", "In our tests the cohesive energies of 22 transition metals missed by 0.4 eV per atom on average, and a compound carries its elements' errors in proportion.", "The states at the Fermi level are averaged over about 0.1 eV.", "A label such as Ag1 counts that element's sites, in the structure's order.", "The formation energy is relative to fcc Ca, fcc Ag and fcc Au.", "Our list of phases has no other structure of this formula, so none was compared."], "values": {"formation_energy_eV_per_atom": -0.188, "energy_above_hull_meV_per_atom": 50, "cohesive_energy_eV_per_atom": 3.25, "band_gap_eV": 0.0, "states_at_fermi_level_per_eV_per_atom": 0.28, "unenhanced_sommerfeld_coefficient_mJ_per_K2_per_mol_of_atoms": 0.67, "density_g_per_cm3": 12.48, "volume_Å3_per_atom": 19.13, "magnetic_order": "none", "formation_energy_with_spin_orbit_eV_per_atom": -0.196, "band_gap_with_spin_orbit_eV": 0.0, "states_at_fermi_level_with_spin_orbit_per_eV_per_atom": 0.28, "dimensions_of_bonding": 3, "is_polar": false, "nearest_neighbours_Å": {"Au–Au": 2.74, "Ag–Au": 2.77, "Ag–Ag": 2.79, "Ca–Ag": 3.36}, "neighbours": {"Ca": "8 Ag (2 at 3.36, 2 at 3.37 and 4 at 3.44 Å) and 12 Au (4 at 3.40 and 8 at 3.64 Å)", "Ag1": "7 Ag (1 at 2.79, 2 at 3.03 and 4 at 3.38 Å), 6 Au (4 at 2.92 and 2 at 3.09 Å) and 1 Ca at 3.36 Å", "Ag2": "6 Au (4 at 2.77 and 2 at 2.89 Å), 4 Ag (2 at 3.02 and 2 at 3.03 Å) and 2 Ca at 3.44 Å [distorted icosahedron]", "Ag3": "7 Ag (1 at 2.79, 2 at 3.02 and 4 at 3.38 Å), 6 Au (4 at 2.92 and 2 at 3.06 Å) and 1 Ca at 3.37 Å", "Au1": "4 Au at 2.77 Å, 6 Ag (2 at 2.89, 2 at 3.06 and 2 at 3.09 Å) and 2 Ca at 3.40 Å [distorted icosahedron]", "Au2": "4 Au (2 at 2.74 and 2 at 2.77 Å), 6 Ag (2 at 2.77 and 4 at 2.92 Å) and 2 Ca at 3.64 Å [icosahedron]"}, "lowest_mixture_of_other_formulas": [{"formula": "Ag3Au", "space_group": "Pm-3m", "share_of_atoms": 0.492, "formation_energy_eV_per_atom": -0.059, "structure_is_from": "the Materials Project"}, {"formula": "Ca2Au7", "space_group": "Cmcm", "share_of_atoms": 0.346, "formation_energy_eV_per_atom": -0.571, "structure_is_by_analogy": true}, {"formula": "Ag4Au3", "space_group": "Immm", "share_of_atoms": 0.162, "formation_energy_eV_per_atom": -0.074, "structure_is_from": "Alexandria"}], "energy_above_that_mixture_meV_per_atom": 50}, "structure": {"cell": {"a": 5.485, "b": 9.506, "c": 9.537}, "sites": [["Ca", "2a", 0, 0, 0], ["Ag", "4g", 0, 0.3534, 0], ["Ag", "4h", 0, 0.2815, 0.5], ["Ag", "4i", 0, 0, 0.3539], ["Au", "4j", 0.5, 0, 0.2106], ["Au", "8k", 0.25, 0.25, 0.25]], "relaxed_in": "r²SCAN", "before_relaxation": {"source": "a calculated one from the Alexandria database", "space_group": "Immm", "cell": {"a": 5.469, "b": 9.66, "c": 9.713}, "sites": [["Ca", "2a", 0, 0, 0], ["Ag", "4g", 0, 0.354, 0], ["Ag", "4h", 0, 0.2836, 0.5], ["Ag", "4i", 0, 0, 0.3544], ["Au", "4j", 0.5, 0, 0.2108], ["Au", "8k", 0.25, 0.25, 0.25]]}}, "notes_on_the_results": {"notes": ["No lower state came from starting with parallel spins."]}, "run_times": {"relaxation_and_ground_state": ["The learned potential PET-MAD, first guess at the structure, which DFT may not use (13 atoms): 21 s on 4 vCPUs (AMD EPYC).", "r²SCAN single point, 4 runs (13 atoms): from 29 s (144 k-points, light settings) to 49 s (45 k-points, spin-polarised) on 4 vCPUs (Intel Xeon), summing to 2.7 min.", "r²SCAN single point (13 atoms, 360 k-points): 32 s on 16 vCPUs (Intel Xeon).", "r²SCAN relaxation, 2 runs (13 atoms, 4 steps): 9 s (160 k-points) and 41 s (360 k-points) on 16 vCPUs.", "r²SCAN single point with band energies (13 atoms, 160 k-points, bands at 145 k-points): 28 s on 16 vCPUs (Intel Xeon).", "r²SCAN single point with density of states (13 atoms, 81 k-points, 648-point k-mesh for the density of states): 16 s on 16 vCPUs (Intel Xeon).", "r²SCAN+SOC single point with density of states (13 atoms, 81 k-points, 648-point k-mesh for the density of states): 1.7 min on 16 vCPUs (Intel Xeon).", "Together these used 73 vCPU-minutes."]}}